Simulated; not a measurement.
{"formula": "Ba2V2O7", "space_group": "P-1", "property": "large polarons", "method": {"name": "r²SCAN, by Fröhlich's model and Feynman's solution of it, from the band masses, the Born charges and the vibrations at Γ", "program": "dft", "known_error": "In our tests on six simple semiconductors and halides, the electrons' coupling lay within 20% of the value that follows from measurements in five (listed by Devreese, arXiv:cond-mat/0004497) and was half of it in CuCl (whose measured phonon we took from memory), and holes, edges of d or f bands and compounds of Pb, Bi or Po weren't tested."}, "notes": ["Masses are in electron masses, at the polar phonons' energy from each band edge, and α is the Fröhlich coupling. The model leaves out short-range forces, which can trap a carrier whatever its α.", "Here k is in the reciprocal vectors of the cell that is given.", "The remaining notes are on the crystal's structure and ground state.", "In our tests on thirteen oxides of pentavalent V, the gap in r²SCAN was from 13% narrower than the measured one to 30% wider, and more often wider."], "caution": "The crystal's structure or ground state is in some doubt; see the notes after the results.", "structure": {"cell": {"a": 7.337, "b": 7.343, "c": 13.572, "alpha": 80.78, "beta": 87.63, "gamma": 89.58}, "sites": [["Ba", "2i", 0.0863, 0.3308, 0.1576], ["Ba", "2i", 0.229, 0.741, 0.345], ["Ba", "2i", 0.3303, 0.2845, 0.8582], ["Ba", "2i", 0.3604, 0.8704, 0.6416], ["V", "2i", 0.1575, 0.8092, 0.0842], ["V", "2i", 0.172, 0.1962, 0.4134], ["V", "2i", 0.23, 0.4011, 0.6036], ["V", "2i", 0.433, 0.8026, 0.8942], ["O", "2i", 0.0049, 0.3233, 0.9541], ["O", "2i", 0.0078, 0.1196, 0.3478], ["O", "2i", 0.0563, 0.9517, 0.1535], ["O", "2i", 0.0911, 0.2853, 0.5249], ["O", "2i", 0.0935, 0.4419, 0.701], ["O", "2i", 0.2912, 0.6626, 0.1586], ["O", "2i", 0.2951, 0.3526, 0.3358], ["O", "2i", 0.2977, 0.9228, 0.9782], ["O", "2i", 0.2992, 0.6676, 0.8361], ["O", "2i", 0.3147, 0.0165, 0.4473], ["O", "2i", 0.3127, 0.598, 0.5393], ["O", "2i", 0.3975, 0.2603, 0.6536], ["O", "2i", 0.3973, 0.3173, 0.0477], ["O", "2i", 0.4803, 0.0331, 0.1957]], "relaxed_in": "r²SCAN", "starting_structure": "a calculated one from the Materials Project"}, "values": {"electron_frohlich_coupling": null, "electron_polaron_binding_meV": null, "electron_polaron_mass_m_e": null, "hole_frohlich_coupling": 15.8, "hole_polaron_binding_meV": null, "hole_polaron_mass_m_e": null, "mean_longitudinal_polar_phonon_meV": 39}, "ground_state": {"method": "r²SCAN", "program": "dft", "energy_above_hull_meV_per_atom": 0, "magnetic_order": "none"}, "notes_on_the_results": {"notes": ["ε∞ is 3.41 and ε₀ is 10.2, and 1/ε∞ − 1/ε₀, as a mean over directions, is 0.195. The longitudinal polar modes that screen most lie between 18 and 117 meV. One mean stands for them only roughly.", "Electrons, at the zone-boundary point k = (0.5, 0, 0.5): the conductivity mass is 9.6, and α uses ⟨√m⟩² = 15. Summed over the polar modes, α is 14.96, and with a mean phonon of 39 meV the length √(ħ/2mω) is 2.6 Å. The polaron is bound by 1040 meV, and its mass is 18000. With the band's anisotropy, the coupling adds to the polaron's mass, to first order, as α = 24.23 would in a round band. By direction and band, the masses run from about 3.0 to 99 or more, so one mass stands for them only roughly. The polaron's binding and mass are unsure, since so strongly coupled a carrier may well trap itself and hop, which a large polaron's model doesn't describe. Many carriers would lie further from the edge than the band was followed, so the conductivity mass and the polaron's mass are rough. None of these numbers for the electrons counts as a value, since in r²SCAN another valley, or a flat stretch of the band, lies within 0.05 eV of their edge, and the model leaves that out.", "Holes, at the zone-boundary point k = (0.5, 0.5, 0.5): the conductivity mass is 15, and α uses ⟨√m⟩² = 16. Summed over the polar modes, α is 15.78, and with a mean phonon of 39 meV the length √(ħ/2mω) is 2.5 Å. The polaron is bound by 1130 meV, and its mass is 17000. With the band's anisotropy, the coupling adds to the polaron's mass, to first order, as α = 17.51 would in a round band. By direction and band, the masses run from about 5.4 to 56 or more, so one mass stands for them only roughly. The polaron's binding and mass count as no value, since so strongly coupled a carrier may well trap itself and hop, which a large polaron's model doesn't describe. Many carriers would lie further from the edge than the band was followed, so the conductivity mass and the polaron's mass are rough.", "Each band within 0.12 eV of an edge is calculated out to 0.4 Å⁻¹ from it, and interpolated smoothly between the calculated directions. The conductivity mass is from the carriers' mean squared speed in those bands, by Boltzmann's weights. Their kT is set to two fifths of the phonons' energy, so that a parabolic band's current would be carried at that energy.", "For the coupling and the range of masses, a band is taken as a parabola in each direction, which understates α and the polaron's mass where it flattens further out. Where it doesn't reach the phonons' energy, the parabola is fitted where it comes nearest to that, and is rough. In the coupling, a split-off band counts by its Boltzmann factor at 300 K, or is left out if it's over 0.04 eV away and flat in some direction. A polaron's mass is the conductivity mass times the factor that Feynman's whole solution gives for the ellipsoid that best fits its band.", "The remaining notes are on the crystal's structure and ground state.", "Learned potentials relaxed some other structures of this formula and put them higher, and DFT didn't calculate them, so one may still be lower."]}, "run_times": {"this_property": ["r²SCAN DFPT Γ-point phonons, permittivity and Born charges with their ground state (44 atoms, 18 k-points): 11 min on one H100 GPU.", "r²SCAN single point with band energies, 4 runs (44 atoms, 18 k-points): from 11 s (bands at 1 k-point) to 94 s (bands at 189 k-points) on 16 vCPUs (AMD EPYC), summing to 3.4 min.", "Together these used 54 vCPU-minutes and 11 min of an H100."]}}